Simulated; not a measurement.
{"formula": "InAl3As4", "space_group": "P-43m", "property": "dielectric response", "method": {"name": "r²SCAN perturbation theory, at 0 K", "program": "dft", "known_error": "In our tests against measurements, in r²SCAN, electronic permittivities of main-group and closed-shell compounds were typically 4% too high (65 crystals), and static ones under 20 were 4% off (85, mostly measured at room temperature)."}, "notes": ["The indices and the reflectance, at normal incidence, hold well below the gap and above the vibrations, and the polarisability is by Clausius and Mossotti's relation.", "Tensors have x along a and y in the plane of a and b, and a Born tensor is that of the atom at its site's listed position, with a row for each direction of the field.", "The listed frequencies are harmonic, at Γ and transverse, with each degenerate set given once. Stability away from Γ wasn't calculated.", "The static permittivity is for a cell that keeps its shape, so it leaves out any part from a piezoelectric strain.", "The remaining notes are on the crystal's structure and ground state.", "The gap in r²SCAN is typically 20 to 30% too narrow, by our tests."], "caution": "Some of these results are doubtful; see the notes after them.", "structure": {"cell": {"a": 5.78}, "sites": [["In", "1a", 0, 0, 0], ["Al", "3c", 0, 0.5, 0.5], ["As", "4e", 0.2606, 0.2606, 0.2606]], "relaxed_in": "r²SCAN", "starting_structure": "an ordered model of a disordered alloy, made by putting other elements into a structure from the Materials Project or the Crystallography Open Database and relaxing it with the learned potential PET-OMat"}, "values": {"static_permittivity": 11.2, "electronic_permittivity": 8.98, "ionic_permittivity": 2.22, "refractive_index": 3.0, "principal_refractive_indices": [2.997, 2.997, 2.997], "birefringence": 0.0, "reflectance_below_the_gap": 0.25, "electronic_polarisability_Å3_per_formula_unit": 33.5, "static_permittivity_tensor": [[11.2, 0, 0], [0, 11.2, 0], [0, 0, 11.2]], "electronic_permittivity_tensor": [[8.98, 0, 0], [0, 8.98, 0], [0, 0, 8.98]], "born_charges_e": [{"site": "In", "mean": 2.39}, {"site": "Al", "mean": 2.21, "tensor": [[2.3, 0, 0], [0, 2.16, 0], [0, 0, 2.16]]}, {"site": "As", "mean": -2.25, "tensor": [[-2.25, 0.05, 0.05], [0.05, -2.25, 0.05], [0.05, 0.05, -2.25]]}], "infrared_active_frequencies_cm-1": [76, 221, 346, 368], "permittivity_that_each_adds": [0.12, 0.48, 1.43, 0.19], "other_optical_frequencies_cm-1": [108, 212, 213, 313], "highest_polar_longitudinal_frequency_cm-1": 382}, "ground_state": {"method": "r²SCAN", "program": "dft", "energy_above_hull_meV_per_atom": 11, "magnetic_order": "none"}, "notes_on_the_results": {"notes": ["The k-mesh may be coarse for the vibrations. It wasn't refined further, since a small error in their forces would change the static permittivity by under 4%.", "Of the 2.22 that the ions add to the mean permittivity, 1.43 comes from the vibration at 346 cm⁻¹ (kinetic energy 74% Al and 26% As), 0.48 from that at 221 cm⁻¹ (60% As and 39% In) and 0.19 from that at 368 cm⁻¹ (96% Al). The lowest vibration that adds 0.1 or more is at 76 cm⁻¹ (50% As, 37% In and 13% Al), and adds 0.12. The polar vibrations' mean frequency, weighted by what each adds and taken over inverse squares, is 223 cm⁻¹.", "The lowest optical vibration's kinetic energy is 50% As, 37% In and 13% Al, and the highest one's 96% Al."]}, "run_times": {"this_property": ["r²SCAN DFPT Γ-point phonons, permittivity and Born charges with their ground state (8 atoms, 5×5×5 k-mesh, 5×5×5 k-mesh for the density and further k-points of its own for the field's response): 29 s on 16 vCPUs (AMD EPYC)."]}}